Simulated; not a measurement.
{"formula": "SrAgBiF6", "space_group": "P4_2nm", "property": "refractive index and optical absorption", "method": {"name": "r²SCAN with spin–orbit coupling, by independent particles, with the shift that would give HSE06's gap without the coupling, and without excitons, local fields or phonons", "program": "dft", "known_error": "In our tests it missed 15 measured gaps of compounds of Tl, Pb or Bi by 0.4 eV on average, mostly too low, and eight refractive indices were 4% too high."}, "notes": ["Each transition is smeared by 0.1 eV, which limits how well an onset is placed.", "The remaining notes are on the crystal's structure and ground state.", "r²SCAN puts Cu's and Ag's filled d levels too high, so such a compound's gap is typically 1 to 2 eV too narrow, and can close.", "With spin–orbit coupling a gap in r²SCAN is usually too narrow, so it needn't be nearer the real one than the gap without."], "values": {"refractive_index_at_long_wavelengths": 1.59, "electronic_permittivity": 2.53, "refractive_index_at_589_nm": 1.62, "refractive_index_at_589_nm_by_polarisation": {"across c": 1.6, "along c": 1.64}, "birefringence_at_long_wavelengths": 0.038, "birefringence_at_589_nm": 0.04, "abbe_number": 35, "onset_of_direct_absorption_at_1_per_μm_eV": 4.61, "onset_above_band_gap_eV": 0.1, "onset_of_direct_absorption_at_10_per_μm_eV": 4.79, "direct_absorption_at_589_nm_per_μm": 0, "efficiency_of_an_ideal_solar_cell_0.5_μm_thick_by_direct_absorption_percent": 0.0}, "structure": {"cell": {"a": 5.406, "c": 11.425}, "sites": [["Ag", "2a", 0, 0, 0], ["Sr", "2a", 0, 0, 0.3338], ["Bi", "2a", 0, 0, 0.664], ["F", "4c", 0.1889, 0.1889, 0.5061], ["F", "4c", 0.1871, 0.1871, 0.8155], ["F", "4c", 0.2047, 0.2047, 0.1731]], "relaxed_in": "r²SCAN", "starting_structure": "a calculated one from the Alexandria database"}, "ground_state": {"method": "r²SCAN", "program": "dft", "energy_above_hull_meV_per_atom": 107, "magnetic_order": "none"}, "notes_on_the_results": {"notes": ["Every transition is moved up by 1.39 eV, which without the coupling would make the least direct gap 5.22 eV, as in HSE06. The coupling narrows r²SCAN's least direct gap by 0.61 eV, to 3.22 eV, which the shift makes 4.61 eV. It narrows r²SCAN's band gap by 0.59 eV, and the same change turns the 5.09 eV in HSE06 into 4.51 eV.", "Up to 12 eV, the mean ε₂, smoothed, has peaks of 0.77 at 4.9 eV, 2.3 at 6.4 eV, 2.7 at 8.6 eV and 1.6 at 10.8 eV.", "Without the coupling, by the same functional and shift, absorption would reach 1 per μm at 5.26 eV, which is 0.17 eV above its band gap of 5.09 eV; the index at 589 nm would be 1.59; the Abbe number would be 43.6; a film's efficiency would be 0.0%."]}, "run_times": {"this_property": ["r²SCAN single point (18 atoms, 32 k-points): 14 s on 4 vCPUs (AMD EPYC).", "HSE06 single point with band energies (18 atoms, 16 k-points, bands at 5 k-points): 45 s on 16 vCPUs (AMD EPYC).", "r²SCAN+SOC single point with band energies (18 atoms, 32 k-points, with a search for the band edges over many further k-points): 25 s on 16 vCPUs (AMD EPYC).", "r²SCAN+SOC single point with independent-particle optics (18 atoms, 75 k-points, 4,800-point k-mesh for the optics, 152 empty bands): 39 min on 32 vCPUs (AMD EPYC).", "r²SCAN single point with independent-particle optics (18 atoms, 75 k-points, 4,800-point k-mesh for the optics, 76 empty bands): 9.0 min on 16 vCPUs (AMD EPYC).", "r²SCAN single point with independent-particle optics (18 atoms, 75 k-points, 76 empty bands): 5.7 min on 4 vCPUs (AMD EPYC).", "Together these used 24 vCPU-hours."]}}